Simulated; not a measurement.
{"formula": "ZnMnCr2F8", "space_group": "C2/m", "property": "electric field gradients and quadrupole couplings", "method": {"name": "r²SCAN+U (U = 1.7 eV on Mn and 1 eV on Cr)", "program": "dft", "known_error": "In our tests on 74 crystals, none a known magnet or with a U, 83 quadrupole couplings lay typically 10% from the measured ones, but small ones can be far off, and in four salts with nearly degenerate d orbitals Fe's Mössbauer splittings were mostly 1.6 to 3 times too large."}, "notes": ["The gradients are for atoms at rest. Vzz is the tensor's principal value of largest size. A coupling is the size of eQVzz/h, for the isotope's tabulated quadrupole moment Q (Stone, IAEA, INDC(NDS)-0833, 2021). A site's number counts its element's sites in the structure's order.", "The gradients are those of the magnetic state, whose order, uneven filling of the orbitals or slight distortion can give a site a gradient or an asymmetry that the structure's symmetry forbids. Where it makes a site's atoms differ, the largest is given. An NQR line leaves out the hyperfine field of that order, which would split it.", "The remaining notes are on the crystal's structure and ground state.", "In our tests on five chlorides and bromides, the gap in r²SCAN with a U was up to 1.5 eV too narrow. We have tested no fluoride, whose gap may be several eV too narrow.", "r²SCAN+U can choose the wrong magnetic order, or give one to a crystal that really has none."], "caution": "Some of these results are doubtful; see the notes after them.", "structure": {"cell": {"a": 6.852, "b": 6.616, "c": 6.707, "beta": 94.84}, "sites": [["Zn", "2a", 0, 0, 0], ["Mn", "2c", 0, 0, 0.5], ["Cr", "4i", 0.4958, 0, 0.2455], ["F", "4i", 0.2893, 0, 0.0203], ["F", "4i", 0.3018, 0, 0.5256], ["F", "8j", 0.0004, 0.1976, 0.2418]], "relaxed_in": "r²SCAN+U (U = 1.7 eV on Mn and 1 eV on Cr)", "starting_structure": "a calculated one from the Alexandria database"}, "values": {"sites": {"Zn": {"Vzz_1e21_V_per_m2": -3.97, "asymmetry": 0.99, "isotope": "67Zn", "quadrupole_coupling_size_MHz": 11.7, "highest_NQR_line_MHz": 3.1}, "Mn": {"Vzz_1e21_V_per_m2": 4.75, "asymmetry": 0.63, "Vzz_axis": "along b", "isotope": "55Mn", "quadrupole_coupling_size_MHz": 37.9, "highest_NQR_line_MHz": 10.7}, "Cr": {"Vzz_1e21_V_per_m2": -4.86, "asymmetry": 0.02, "isotope": "53Cr", "quadrupole_coupling_size_MHz": 17.6, "highest_NQR_line_MHz": 8.82}, "F1": {"Vzz_1e21_V_per_m2": 8.17, "asymmetry": 0.77}, "F2": {"Vzz_1e21_V_per_m2": 5.96, "asymmetry": 0.9}, "F3": {"Vzz_1e21_V_per_m2": -7.28, "asymmetry": 0.47}}}, "ground_state": {"method": "r²SCAN+U", "program": "dft", "energy_above_hull_meV_per_atom": 45, "magnetic_order": "ferrimagnetic", "kind_of_order_is_decided_in_this_method": false}, "notes_on_the_results": {"notes": ["By Löwdin's projections, Mn's d orbitals hold 5.18 electrons, and dxy + dx²−y² − (dxz + dyz)/2 − dz² is +0.03, with z along the axis of Vzz. These counts move charge from anions to cations, so they compare only between sites with like neighbours, and to about 0.03 electron. A positive imbalance makes Vzz more positive, but uneven p orbitals, which aren't counted, often outweigh it.", "Where the asymmetry is near 1, Vzz's sign and axis say little.", "The remaining notes are on the crystal's structure and ground state.", "The magnetic order is undecided, since the lowest states are too close to rank with confidence.", "The gap depends on the order: in r²SCAN+U and on the same k-points, another state, with opposed spins and no net moment, has a gap that is 0.06 eV wider.", "The electrons with a U may settle in several states, and this is the lowest that a search found in this cell."]}, "run_times": {"this_property": ["r²SCAN+U single point with electric field gradients (12 atoms, 256 k-points, spin-polarised): 28 s on 16 vCPUs (AMD EPYC).", "r²SCAN+U single point (12 atoms, 256 k-points, spin-polarised): 32 s on 16 vCPUs (AMD EPYC).", "Together these used 16 vCPU-minutes."]}}